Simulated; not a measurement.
{"formula": "Na3Ca2RhO6", "space_group": "C2/m", "property": "magnetocrystalline anisotropy and orbital moments", "method": {"name": "r²SCAN with spin–orbit coupling, in the projected form, by second variation, and then self-consistently", "program": "dft", "known_error": "Our tests hardly cover such a crystal, and so don't give its error. r²SCAN has no unique form for spins that can tilt. On 60 random magnets with small cells, in the DFT code but with older PAW data and coarser k-meshes, the spin–orbit part in its multicollinear form, which we trust less, differed from the projected form's by a median of 21%, and had the other sign for 6."}, "notes": ["With 4d and 5d ions we have set three insulators against measurements, whose sizes are uncertain by a factor of two or three. For SrRu₂O₆ and NaOsO₃ r²SCAN gave the measured easy axis, but a smaller size, by up to about five times, or fifteen with canting left out. For (NH₄)₂ReF₆, with rubidium standing in for its ammonium, it gave about twice the size that a powder's susceptibility suggests, and the other sign.", "The anisotropy is for 0 K, and includes the dipolar energy. We haven't tested the orbital moments against measurements.", "An element's sites are numbered as they come in the structure.", "The remaining notes are on the crystal's structure and ground state.", "r²SCAN can choose the wrong magnetic order, or give one to a crystal that really has none."], "caution": "Some of these results are doubtful; see the notes after them.", "values": {"anisotropy_constant_MJ_per_m3": 0.28, "anisotropy_energy_meV_per_magnetic_atom": 0.26, "easy_axis": "[0.96 0 1]", "hard_axis": "[1 0 −0.89]", "direction_is_clear_of_the_known_error": null, "orbital_moments_μB": {"spins along [0.96 0 1]": {"Rh": 0.11, "O1": 0.011, "O2": 0.013}, "spins along b": {"Rh": 0.104, "O1": 0.011, "O2": 0.013}}}, "structure": {"cell": {"a": 5.652, "b": 9.797, "c": 5.721, "beta": 109.16}, "sites": [["Na", "2a", 0, 0, 0], ["Na", "4g", 0, 0.337, 0], ["Ca", "4h", 0, 0.1694, 0.5], ["Rh", "2d", 0, 0.5, 0.5], ["O", "4i", 0.2849, 0, 0.7027], ["O", "8j", 0.2214, 0.3525, 0.7185]], "relaxed_in": "r²SCAN", "starting_structure": "a calculated one from the Alexandria database"}, "ground_state": {"method": "r²SCAN", "program": "dft", "energy_above_hull_meV_per_atom": 16, "magnetic_order": "antiferromagnetic"}, "notes_on_the_results": {"notes": ["In the calculated order, spins are parallel out to 5.65 Å, and opposed in all of the Rh–Rh pairs at 5.72 Å and in all at 6.59 Å. The real crystal's pattern can be another.", "These values may be far off, even in sign, since it is an insulator whose Rh has 3 of one spin's d orbitals, and 1 of the other's, over 80% full. If its 4d or 5d ion has four d electrons, as its orbitals' occupations suggest, spin–orbit coupling may really cancel the moment.", "Spin–orbit coupling is added to the collinear state by second variation, and then self-consistently. In r²SCAN the spin moments within atomic spheres are Rh ±0.97, O1 ±0.21, O2 ±0.06 μB. Without spin–orbit coupling, and on a rough k-mesh, the gap is about 0.4 eV. With the coupling, the narrowest in the self-consistent runs is 0.39 eV.", "The easiest direction comes out as [0.96 0 1]. Spins along b cost 0.26 meV per magnetic atom more, and along [1 0 −0.89], the hardest, 7.92. The barrier between the first two is K = 0.28 MJ/m³. In our tests on insulators semilocal functionals have missed by as much as this K, so which direction is easiest is in some doubt.", "In meV per magnetic atom, the energy along b less that along [0.96 0 1] is made of +0.259 from spin–orbit coupling in second variation, +0.005 from making it self-consistent and −0.006 from the dipolar fields between the atoms (without a sample's shape). Half the change in each element's spin–orbit energy is Na +0.002, Ca −0.016, Rh +0.272, O +0.015. That splits what two elements cause together equally between them, and would add up to the first part if second order were exact.", "Orbital moments are means over a site's atoms, projected on orthogonalised (Löwdin) atomic orbitals, in second variation, and positive where parallel to the atom's spin.", "The dipolar part is summed over the spin density of the run without spin–orbit coupling. It leaves out each atom's field on itself, taking an atom to be all the points that lie nearest to it.", "In its projected form, r²SCAN sees the spin density only along the direction that is being tested, so a tilt of the spins away from that direction has no exchange field.", "The finest k-mesh has 432 points, with a smearing of 0.05 eV. The directions are compared by their free energies at that smearing. The PAW data and the cutoff, of 594 eV, are the defaults of the DFT code.", "The remaining notes are on the crystal's structure and ground state.", "Without a U, the gap in r²SCAN of a compound with moments on an open d shell can be several times too narrow.", "The ground state leaves out spin–orbit coupling, which is strong on Rh, and can change or remove the moments, and with them the order and any gap."]}, "run_times": {"this_property": ["r²SCAN single point (24 atoms, 54 k-points, spin-polarised): 18 s on 16 vCPUs (Intel Xeon).", "NumPy and SciPy, dipolar sum over the spin density: 10 s on 16 vCPUs (Intel Xeon).", "r²SCAN single point with force-theorem magnetic anisotropy, continued from the converged state, 2 runs (24 atoms, 54 k-points, spin-polarised): 65 s and 3.7 min (432-point k-mesh for the non-self-consistent bands) on 16 vCPUs (Intel Xeon).", "r²SCAN+SOC single point, 4 runs (24 atoms, 432 k-points, non-collinear): 5.3 to 6.0 min each on 16 vCPUs (Intel Xeon), summing to 23 min.", "Together these used 7.5 vCPU-hours."]}}